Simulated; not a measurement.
{"formula": "NiRhNbO6", "space_group": "P4_2nm", "property": "dielectric response", "method": {"name": "r²SCAN+U (U = 2.4 eV on Ni) finite displacements for the vibrations and the Born charges, by forces and Berry phases, and HSE06 perturbation theory for the electronic permittivity, at 0 K, in its magnetic order", "program": "dft", "known_error": "In our tests of this method on magnetic insulators in which HSE06 gave a value, most of them with a U, the electronic permittivity was typically 5% from the measured one (12 crystals, whose mean errors reached 10%), and the static one typically 7% (15, many measured at room temperature, whose mean errors reached 21%), but no tested crystal had a moment on a 4d or 5d metal."}, "notes": ["Perturbation theory here doesn't take r²SCAN with spin, so the electronic permittivity is HSE06's, on the same structure.", "The indices and the reflectance, at normal incidence, hold well below the gap and above the vibrations, and the polarisability is by Clausius and Mossotti's relation. A single permittivity is a mean over directions, and the single index and the reflectance follow from the mean electronic permittivity. The principal indices are listed lowest first, and the birefringence is their spread.", "Tensors have x along a and y in the plane of a and b, and a Born tensor is that of the atom at its site's listed position, with a row for each direction of the field. An element's sites are numbered in the structure's order.", "The listed frequencies are harmonic, at Γ and transverse, with each degenerate set given once. Stability away from Γ wasn't calculated.", "The static permittivity is for a cell that keeps its shape, so it leaves out any part from a piezoelectric strain.", "The remaining notes are on the crystal's structure and ground state.", "r²SCAN+U can choose the wrong magnetic order, or give one to a crystal that really has none."], "caution": "Some of these results are doubtful; see the notes after them.", "values": {"static_permittivity": 81.7, "electronic_permittivity": 11.3, "ionic_permittivity": 70.5, "refractive_index": 3.35, "principal_refractive_indices": [3.259, 3.401, 3.401], "birefringence": 0.142, "reflectance_below_the_gap": 0.292, "electronic_polarisability_Å3_per_formula_unit": 17.9, "static_permittivity_tensor": [[95.5, 0, 0], [0, 95.5, 0], [0, 0, 54.3]], "electronic_permittivity_tensor": [[11.6, 0, 0], [0, 11.6, 0], [0, 0, 10.6]], "born_charges_e": [{"site": "Ni", "mean": 2.1, "tensor": [[2.1, -0.2, 0], [-0.2, 2.1, 0], [0, 0, 2.11]]}, {"site": "Rh", "mean": 7.64, "tensor": [[7.7, -2.79, 0], [-2.79, 7.7, 0], [0, 0, 7.52]]}, {"site": "Nb", "mean": 9.8, "tensor": [[9.64, -0.31, 0], [-0.31, 9.64, 0], [0, 0, 10.12]]}, {"site": "O1", "mean": -2.82, "tensor": [[-2.01, -0.43, -0.21], [-0.43, -2.01, -0.21], [0.24, 0.24, -4.45]]}, {"site": "O2", "mean": -3.44, "tensor": [[-3.72, -1.78, 0.41], [-1.78, -3.72, 0.41], [1.38, 1.38, -2.87]]}, {"site": "O3", "mean": -3.51, "tensor": [[-3.99, -2.64, -1.92], [-2.64, -3.99, -1.92], [-0.83, -0.83, -2.56]]}], "infrared_active_frequencies_cm-1": [59, 163, 170, 193, 231, 253, 277, 293, 315, 325, 409, 410, 429, 455, 465, 522, 526, 571, 596, 615, 617, 789], "permittivity_that_each_adds": [29.7, 2.6, 10.3, 9.81, 1.93, 2.81, 0.04, 0.98, 0.02, 3.24, 0.16, 3.29, 0.03, 0.24, 0.29, 3.06, 0.38, 1.23, 0.02, 0.1, 0.23, 0.02], "other_optical_frequencies_cm-1": [122, 149, 206, 213, 258, 267, 335, 390, 404, 448, 474, 559, 609, 660, 797], "highest_polar_longitudinal_frequency_cm-1": 798}, "structure": {"cell": {"a": 4.615, "c": 9.117}, "sites": [["Ni", "2a", 0, 0, 0], ["Rh", "2a", 0, 0, 0.3346], ["Nb", "2a", 0, 0, 0.6653], ["O", "4c", 0.1947, 0.1947, 0.5015], ["O", "4c", 0.1969, 0.1969, 0.1721], ["O", "4c", 0.2075, 0.2075, 0.8285]], "relaxed_in": "r²SCAN+U (U = 2.4 eV on Ni)", "starting_structure": "a calculated one from the Alexandria database"}, "ground_state": {"method": "r²SCAN+U", "program": "dft", "energy_above_hull_meV_per_atom": 89, "magnetic_order": "antiferromagnetic"}, "notes_on_the_results": {"notes": ["Of the 70.5 that the ions add to the mean permittivity, 29.7 comes from the vibration at 59 cm⁻¹ (kinetic energy 70% Nb and 20% Rh), 10.3 from that at 170 cm⁻¹ (68% Nb and 21% O) and 9.81 from that at 193 cm⁻¹ (42% Nb, 27% O and 24% Ni). The polar vibrations' mean frequency, weighted by what each adds and taken over inverse squares, is 87 cm⁻¹.", "The lowest optical vibration's kinetic energy is 70% Nb and 20% Rh, and the highest one's 98% O.", "Where the gap without exact exchange is narrow or closed, as it is here, HSE06's electronic permittivity can be far off.", "Whether it has a gap depends on its magnetic state, since it is a metal in at least one other that was tried.", "For comparison, the crystal was relaxed again and calculated wholly in PBEsol, with a U of 6.2 eV on Ni and 3.5 eV on Rh. Its volume there is 0.2% larger. Its gap on the k-mesh is then 0.33 eV. That gives a mean electronic permittivity of 21.41 and a static one of 67.3, with the lowest vibration at 76 cm⁻¹. That relaxation, and any run in PBEsol with phonons or Berry phases, count in this record's times, but not in its values.", "The remaining notes are on the crystal's structure and ground state.", "The crystal has moments on Rh, which has no U, and in our tests on such compounds the gap in r²SCAN+U was typically a third of HSE06's.", "The ground state leaves out spin–orbit coupling, which is strong on Rh, and can change or remove the moments, and with them the order and any gap."]}, "run_times": {"this_property": ["r²SCAN+U finite-difference Γ-point phonons with their ground state (36 atoms, 100 k-points, spin-polarised): 17 min on 16 vCPUs (AMD EPYC).", "r²SCAN+U single point with Berry-phase polarisation, 22 runs (36 atoms, 6×6×6 k-mesh, spin-polarised): 26 s to 4.2 min each on 16 vCPUs, summing to 57 min.", "HSE06 single point (36 atoms, 32 k-points, spin-polarised): 11 min on 16 vCPUs (AMD EPYC).", "HSE06 DFPT permittivity and Born charges with their ground state (36 atoms, 32 k-points, further k-points of its own for the field's response, spin-polarised): 17 min on 32 vCPUs (AMD EPYC).", "PBEsol+U single point, 6 runs (36 atoms, 32 k-points, spin-polarised): 23 to 58 s each on 4 vCPUs (AMD EPYC), summing to 4.0 min.", "PBEsol+U single point, 2 runs (36 atoms, spin-polarised): 27 s (100 k-points) and 29 s (128 k-points) on 16 vCPUs (AMD EPYC).", "PBEsol+U search for the lowest filling of the orbitals (36 atoms, 9 k-points, spin-polarised, light settings): 80 s on 4 vCPUs (AMD EPYC).", "PBEsol+U relaxation (36 atoms, 75 k-points, spin-polarised, 8 steps): 52 s on 16 vCPUs (AMD EPYC).", "PBEsol+U single point with band energies, 3 runs (36 atoms, 100 k-points, spin-polarised): from 20 s (bands at 9 k-points) to 47 s (bands at 39 k-points) on 16 vCPUs (AMD EPYC), summing to 88 s.", "PBEsol+U DFPT Γ-point phonons, permittivity and Born charges with their ground state (36 atoms, 100 k-points, further k-points of its own for the field's response, spin-polarised): 10 min on 16 vCPUs (AMD EPYC).", "Together these used 35 vCPU-hours."]}}